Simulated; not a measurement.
{"reaction": "[Rh(H₂O)₆]³⁺ + NH₂OH ⇌ [Rh(NH₂OH)(H₂O)₅]³⁺ + H₂O", "what": "Binding of NH₂OH, to give Rh(III) with 1 × hydroxylamine, at a net charge of +3", "ligand": {"name": "hydroxylamine", "as_a_neutral_molecule": "NH₂OH", "SMILES_without_its_movable_protons,_and_with_its_donors_numbered": "[NH2:1][O-:2]"}, "about": "An equilibrium in water at 25 °C and infinite dilution, of the sort that decides what wet etches, cleans and polishes dissolve and keep in solution. A complex here has one central atom, and is given in its lowest form found, with whatever number of bound waters that has. Ions and ligands are crossed to fill series, so many of these species would really precipitate, polymerise or react further, or form too slowly to be seen, and none of that is considered.", "series": ["Binding of NH₂OH, to give M(III) with 1 × hydroxylamine, at a net charge of +3", "Binding of L, with a charge of 0, to give Rh(III) with 1 × L, at a net charge of +3", "Binding of NH₂OH, to give Rh(III) with n × hydroxylamine, at a net charge of +3"], "method": {"solvent": "There are two models of the water, both inside a continuum. The fuller one gives each solute 12 explicit outer waters, beyond any that are bound to its centre. The other has no outer waters. The continuum has no hydrogen bonds, and hydrates small or highly charged ions too weakly, so without outer waters a reaction that neutralises charge is often too favourable by many powers of ten.", "structures": "The learned potential OrbMol-v2, with a cheap continuum and corrections from DFT, searched the number of bound waters, the donors, the protons' places, the shape and the conformation. The lowest forms were then relaxed in B3LYP-D4 by PySCF, in C-PCM water with SMD's radii, with def2-SVP on H to F, def2-TZVP on heavier atoms (less the main groups' f functions), and diffuse functions on N, chalcogens and halogens. They were ranked by their free energy in ωB97M-V, the main method, less 8 kJ/mol for each bound water, which is our estimate of its gain from outer waters. The lowest was given outer waters, as were any close second and any likely form with one or two more bound waters, which may last only among outer ones. The lowest of those was then taken, by that method and the potential's vibrations, or by DFT's own where those were in doubt. It's used in every method. The model with no outer waters uses the form from which that cluster was begun, which needn't be its own lowest. Except under its clusters, a species is described below as it is with no outer waters.", "outer_waters": "The learned potential searched about 250 arrangements of the outer waters on that form, and B3LYP-D4 relaxed the whole of the likeliest cluster in which the solute keeps its protons and ligands. Its vibrations are from one-sided differences of DFT's forces, less the potential's estimate of their anharmonic error. A solute X has the chemical potential of X(H₂O)₁₂, less that of (H₂O)₁₂ at a twelfth of the liquid's concentration. One minimum so stands for the liquid's many arrangements. Bound waters may come off as it relaxes, which leaves more than 12 outer ones, and those further ones are subtracted at water's own chemical potential. The solute's conformation isn't searched again among the waters, so it may keep an inner hydrogen bond that they would really open. A free ligand, or an ion with only water's ligands, usually has the mean of two or three independent searches. Any CCSD(T) value with outer waters is ωB97M-V's, plus what CCSD(T) changes in the reaction without them, in which each proton is for this counted as H₃O⁺ less H₂O. There is none if a species has another form among the waters.", "free_energies": "All methods share the terms for nuclear motion: a rigid rotor with B3LYP-D4's unscaled harmonic vibrations, from differences of its forces, with Grimme's free-rotor entropy for modes under about 100 cm⁻¹. Small imaginary wavenumbers, which waters' nearly free turns often give, count as real. The terms include the spin's multiplicity and the symmetry number, which for a complex and its clusters is that of its donors on the nearest ideal polyhedron, halved if it's chiral and its ligand isn't. A linear complex has the whole molecule's, if that is larger. Other forms, conformers and orbital degeneracy aren't counted. Solutes are at 1 mol/L, and water is the pure liquid.", "energies": "Final energies are single points by PySCF, in the def2-TZVPD basis with density fitting, in SMD's continuum of water at 25 °C, with SMD18's radii for Br and I and at least 2 Å for each metal. Elements past Kr have def2's scalar-relativistic core potentials, and there is no other relativity, no spin–orbit coupling and no counterpoise correction. The second continuum is C-PCM, with 1.2 times the van der Waals radii (1.32 Å for H, and at least 2.4 Å for metals) and no surface tensions. The values in a vacuum are on the same structures. There most ions with two or more negative charges don't bind their last electrons, which only the basis holds in. CCSD(T) is a composite estimate of its basis limit in a vacuum, with ωB97M-V's solvation energy added: Hartree–Fock in quadruple zeta, MP2's correlation extrapolated from triple and quadruple zeta (both by PySCF), and Psi4's DLPNO-CCSD(T) less its local MP2 in triple zeta, with its normal cut-offs, but for a tight one on pairs and looser ones on triples. The bases are jun-cc-pV(n+d)Z for H, B to F and Al to Cl, cc-pwCVnZ for the d block, and aug-cc-pwCVnZ less its highest diffuse shell for the heavier p block, with core potentials from Cu on. The d block's outer cores and the heavier p block's d shells are correlated, and other cores are frozen. On 14 small reactions of ours, the local approximation was 0.014 eV (0.6% of their mean size) from canonical CCSD(T) on average, and at most 0.04 eV (3%), and bound every complex a little too weakly.", "water": "With outer waters, a water molecule's chemical potential is the step from (H₂O)₁₂ to (H₂O)₁₃, by the means of about 16 searches of each. Without them, it's that of one molecule in the continuum, at 55.34 mol/L.", "properties": "Charges, spins and Wiberg's bond orders are of ωB97M-V's orbitals in SMD, in intrinsic atomic orbitals that are built on the free atoms' Hartree–Fock orbitals. The frontier levels are that calculation's too, where the lowest empty one is often a diffuse state, and the dipole is about the centre of mass.", "tests": "Of 464 species that were searched again with twice the starts, 13 came out over 14 kJ/mol lower with outer waters, which is 2.5 powers of ten in a constant, and 13 as much higher. The largest fall was 25 kJ/mol. Of 925 searches of outer waters on ions that had several, 1 ended over 25 kJ/mol above their middle one, or the lower of two. Such a stray is left out, but wouldn't be noticed in a complex with a ligand, which nearly always has only one. In 189 reactions with no outer waters, ωB97M-V/def2-QZVPPD was 2.9 kJ/mol from the main method on average (4.2% of their free energies' mean size). In 189 reactions with no outer waters, ωB97M-V by Psi4 was 0.9 kJ/mol from the main method on average (1.3% of their free energies' mean size).", "runs": "The runs below include those on rival forms, whose warnings needn't apply to the forms that are used."}, "results": [{"model": "with 12 outer waters", "equation": "[Rh(H₂O)₆]³⁺ + NH₂OH ⇌ [Rh(NH₂OH)(H₂O)₅]³⁺ + H₂O", "known_error": "Against 553 binding constants that were measured, or follow from measured constants, ωB97M-V's values with 12 outer waters were 2.5 powers of ten off on average (50% of their mean size), with a mean error of +1.8. The other methods' average misses were: PBE0-D3(BJ) 3.3, r²SCAN-D4 2.9, CCSD(T) 2.5 (on 131). Between like-charged cases that differ only in the ion or the ligand, the 2741 changes were off by 67% of their measured mean size, and 92% of the 1754 of a power of ten or more had the right sign. Within one oxidation state, the 2708 changes were off by 67% of their measured mean size, and 92% of the 1736 of a power of ten or more had the right sign. The check of ωB97M-V, whose marks were 2 powers of ten, 50% and 85%, was missed. For the 270 with a ligand that we class, like this one, as binding by one donor, the mean error was +0.3, with a standard deviation of 1.9. Too few have this case's charges or this ion or this ligand to give an error for those.", "scatter": "Independent searches of one solute's outer waters scatter by about 6 kJ/mol, which here is a standard deviation of about 1.3 in the value.", "log₁₀ K of binding": {"ωB97M-V": 8.8, "PBE0-D3(BJ)": 11.3, "r²SCAN-D4": 11.1, "CCSD(T)": 10.0}, "agreement": "The 4 methods agree in sign, and span 2.5, or 28% of ωB97M-V's value. They share the structures and the model of the water, whose errors aren't in that spread."}, {"model": "with no outer waters", "equation": "[Rh(H₂O)₆]³⁺ + NH₂OH ⇌ [Rh(NH₂OH)(H₂O)₅]³⁺ + H₂O", "known_error": "Against 553 binding constants that were measured, or follow from measured constants, ωB97M-V's values with no outer waters were 9.3 powers of ten off on average (185% of their mean size), with a mean error of +9.3. The other methods' average misses were: PBE0-D3(BJ) 10.0, r²SCAN-D4 10.1, LC-ωPBE-D3(BJ) 10.4, CCSD(T) 9.1 (on 188). Between like-charged cases that differ only in the ion or the ligand, the 2741 changes were off by 121% of their measured mean size, and 93% of the 1754 of a power of ten or more had the right sign. Within one oxidation state, the 2708 changes were off by 120% of their measured mean size, and 93% of the 1736 of a power of ten or more had the right sign. The check of ωB97M-V, whose marks were 2 powers of ten, 50% and 85%, was missed. For the 270 with a ligand that we class, like this one, as binding by one donor, the mean error was +6.9, with a standard deviation of 5.1. Too few have this case's charges or this ion or this ligand to give an error for those.", "log₁₀ K of binding": {"ωB97M-V": 11.9, "PBE0-D3(BJ)": 13.3, "r²SCAN-D4": 13.2, "LC-ωPBE-D3(BJ)": 12.9, "CCSD(T)": 13.1}, "agreement": "The 5 methods agree in sign, and span 1.4, or 12% of ωB97M-V's value. They share the structures and the model of the water, whose errors aren't in that spread.", "in_another_continuum": {"ωB97M-V in C-PCM": 13.7}}], "free_energy's_parts_kJ_per_mol": {"ωB97M-V energy in a vacuum": -153.8, "ωB97M-V SMD solvation": 75.8, "B3LYP-D4 nuclear motion, with spin and symmetry": 9.8, "total with no outer waters": -68.2, "ωB97M-V change to the model with outer waters": 18.1, "total with 12 outer waters": -50.1}, "species": [{"species": "[Rh(H₂O)₆]³⁺", "spin": "singlet", "spins_tried": ["singlet"], "coordination_number": 6, "shape": "octahedral", "bonds_to_the_centre": [{"donor": "H₂O", "B3LYP-D4_lengths_Å": [2.039, 2.039, 2.04, 2.04, 2.041, 2.042], "ωB97M-V_bond_orders": [0.37, 0.37, 0.37, 0.37, 0.37, 0.37]}], "ωB97M-V_charges_e": {"Rh": 1.47, "H₂O, on average": 0.26}, "most_positive_proton": {"on": "O", "ωB97M-V_charge_e": 0.458, "B3LYP-D4_bond_length_Å": 0.976}, "ωB97M-V_levels_eV": {"highest filled": -11.937, "lowest empty": -0.807}, "ωB97M-V_dipole_D": 5.54, "ωB97M-V_SMD_solvation_energy_kJ_per_mol": -2022.3, "CCSD_T1_diagnostic": 0.0169, "B3LYP-D4_zero_point_energy_kJ_per_mol": 412.5, "symmetry_number": 24, "searched": {"relaxations by the learned potential": 264, "constitutions ranked by DFT": 4, "forms that DFT began to relax": 5}, "its_clusters_with_outer_waters": [{"hydrogen_bonds_given_to_the_outer_waters": 12, "hydrogen_bonds_taken_from_them": 3, "ωB97M-V_charge_on_them_e": 1.0, "B3LYP-D4_bonds_to_the_centre_Å": {"H₂O": [2.039, 2.041, 2.051, 2.056, 2.058, 2.059]}, "ωB97M-V_chemical_potential_less_that_with_no_outer_waters_kJ_per_mol": -100.4}, {"hydrogen_bonds_given_to_the_outer_waters": 12, "hydrogen_bonds_taken_from_them": 4, "ωB97M-V_charge_on_them_e": 0.99, "B3LYP-D4_bonds_to_the_centre_Å": {"H₂O": [2.039, 2.042, 2.045, 2.051, 2.061, 2.067]}, "ωB97M-V_chemical_potential_less_that_with_no_outer_waters_kJ_per_mol": -102.0}, {"hydrogen_bonds_given_to_the_outer_waters": 12, "hydrogen_bonds_taken_from_them": 3, "ωB97M-V_charge_on_them_e": 1.0, "B3LYP-D4_bonds_to_the_centre_Å": {"H₂O": [2.043, 2.046, 2.048, 2.051, 2.059, 2.06]}, "ωB97M-V_chemical_potential_less_that_with_no_outer_waters_kJ_per_mol": -105.0}]}, {"species": "NH₂OH", "spin": "singlet", "the_ligands'_movable_protons_are_on": {"O on N": 1}, "most_positive_proton": {"on": "O", "ωB97M-V_charge_e": 0.421, "B3LYP-D4_bond_length_Å": 0.969}, "ωB97M-V_most_negative_donor's_charge_e": -0.55, "ωB97M-V_levels_eV": {"highest filled": -10.035, "lowest empty": 1.509}, "ωB97M-V_dipole_D": 0.78, "ωB97M-V_SMD_solvation_energy_kJ_per_mol": -21.9, "CCSD_T1_diagnostic": 0.0104, "B3LYP-D4_zero_point_energy_kJ_per_mol": 104.1, "symmetry_number": 1, "searched": {"relaxations by the learned potential": 132, "constitutions ranked by DFT": 2, "forms that DFT began to relax": 3}, "its_clusters_with_outer_waters": [{"hydrogen_bonds_given_to_the_outer_waters": 2, "hydrogen_bonds_taken_from_them": 2, "ωB97M-V_charge_on_them_e": -0.06, "ωB97M-V_chemical_potential_less_that_with_no_outer_waters_kJ_per_mol": 6.5}, {"hydrogen_bonds_given_to_the_outer_waters": 2, "hydrogen_bonds_taken_from_them": 2, "ωB97M-V_charge_on_them_e": -0.05, "ωB97M-V_chemical_potential_less_that_with_no_outer_waters_kJ_per_mol": 9.8}, {"hydrogen_bonds_given_to_the_outer_waters": 1, "hydrogen_bonds_taken_from_them": 2, "ωB97M-V_charge_on_them_e": -0.06, "ωB97M-V_chemical_potential_less_that_with_no_outer_waters_kJ_per_mol": 15.2}]}, {"species": "[Rh(NH₂OH)(H₂O)₅]³⁺", "spin": "singlet", "spins_tried": ["singlet"], "coordination_number": 6, "shape": "octahedral", "opposite_each_other": ["H₂O and H₂O", "H₂O and H₂O", "H₂O and amine N of NH₂OH"], "bonds_to_the_centre": [{"donor": "amine N of NH₂OH", "B3LYP-D4_lengths_Å": [2.021], "ωB97M-V_bond_orders": [0.52]}, {"donor": "H₂O", "B3LYP-D4_lengths_Å": [2.043, 2.045, 2.045, 2.045, 2.088], "ωB97M-V_bond_orders": [0.37, 0.36, 0.36, 0.36, 0.29]}], "ωB97M-V_charges_e": {"Rh": 1.39, "NH₂OH": 0.4, "H₂O, on average": 0.24}, "the_ligands'_movable_protons_are_on": {"O on N": 1}, "most_positive_proton": {"on": "O", "ωB97M-V_charge_e": 0.457, "B3LYP-D4_bond_length_Å": 0.976}, "ωB97M-V_levels_eV": {"highest filled": -11.964, "lowest empty": -0.755}, "ωB97M-V_dipole_D": 3.73, "ωB97M-V_SMD_solvation_energy_kJ_per_mol": -1937.6, "CCSD_T1_diagnostic": 0.0166, "B3LYP-D4_zero_point_energy_kJ_per_mol": 458.3, "symmetry_number": 4, "searched": {"relaxations by the learned potential": 176, "constitutions ranked by DFT": 10, "forms that DFT began to relax": 9}, "B3LYP-D4_harmonic_wavenumbers_cm⁻¹": "31i 33 105 124 126 156 168 176 179 183 196 203 206 224 237 242 309 430 461 470 474 475 548 637 676 685 687 710 776 830 860 867 882 897 1030 1275 1313 1417 1588 1596 1599 1603 1614 1617 3384 3463 3668 3671 3682 3682 3687 3699 3743 3744 3753 3756 3770", "B3LYP-D4_atoms_Å": "Rh 0.000 0.000 0.000; N -1.062 1.690 -0.318; O -2.219 1.393 -1.055; H -1.327 2.109 0.586; H -0.486 2.368 -0.840; O 1.068 -1.766 0.313; O -1.697 -0.976 0.590; O 1.680 1.032 -0.542; O -0.248 -0.544 -1.954; O 0.266 0.611 1.934; H 1.197 0.602 2.226; H -2.495 -0.687 0.105; H 2.418 0.943 0.091; H 1.952 -1.756 -0.099; H -1.107 -0.254 -2.319; H -0.227 0.065 2.576; H 1.218 -1.964 1.256; H -1.641 -1.942 0.464; H -0.211 -1.510 -2.083; H 2.031 0.756 -1.410; H -2.700 2.231 -1.198", "its_clusters_with_outer_waters": [{"hydrogen_bonds_given_to_the_outer_waters": 11, "hydrogen_bonds_taken_from_them": 4, "ωB97M-V_charge_on_them_e": 0.9, "B3LYP-D4_bonds_to_the_centre_Å": {"amine N of NH₂OH": [2.044], "H₂O": [2.047, 2.052, 2.054, 2.068, 2.085]}, "ωB97M-V_chemical_potential_less_that_with_no_outer_waters_kJ_per_mol": -82.9}], "the_first_cluster's_B3LYP-D4_atoms_Å": "Rh 0.000 0.000 0.000; N -1.324 1.525 0.313; O -1.395 2.600 -0.585; H -2.279 1.149 0.345; H -1.131 1.901 1.252; O 1.427 -1.518 -0.093; O -1.593 -1.286 0.039; O 1.604 1.304 -0.049; O -0.097 0.058 -2.051; O 0.154 -0.053 2.046; H 1.084 0.182 2.312; H -2.345 -0.994 -0.581; H 2.199 1.133 0.738; H 1.847 -1.725 -0.968; H -0.884 0.540 -2.430; H -0.047 -0.945 2.460; H 1.199 -2.379 0.350; H -1.350 -2.209 -0.278; H -0.123 -0.884 -2.438; H 2.127 1.159 -0.888; H -0.564 3.159 -0.449; O -0.446 -2.388 3.154; H -1.432 -2.372 3.028; H -0.286 -2.462 4.107; O 0.782 -3.785 1.193; H 0.372 -3.413 2.014; H 1.482 -4.393 1.473; O 2.676 0.794 2.295; H 3.411 0.181 2.445; H 2.842 1.591 2.867; O 0.793 3.950 -0.108; H 1.135 4.451 -0.865; H 1.328 3.128 -0.072; O -2.229 1.401 -2.906; H -2.068 2.124 -2.265; H -2.296 1.804 -3.785; O 3.060 2.983 3.822; H 2.335 3.109 4.456; H 3.064 3.798 3.294; O 2.673 -1.938 -2.451; H 3.522 -2.406 -2.438; H 2.876 -0.990 -2.615; O 2.532 0.811 -2.491; H 2.883 1.510 -3.065; H 1.581 0.720 -2.710; O -3.565 -0.505 -1.457; H -3.212 0.154 -2.099; H -3.936 -1.221 -1.996; O -0.995 -3.709 -0.819; H -0.361 -3.982 -0.111; H -1.720 -4.352 -0.809; O -2.983 -2.000 2.389; H -2.608 -1.705 1.532; H -3.533 -2.769 2.173; O -0.019 -2.346 -3.035; H 0.958 -2.422 -2.992; H -0.350 -2.930 -2.316"}], "run_times": ["a search by a learned potential (OrbMol-v2, with a cheap continuum), with single points by B3LYP-D4 in C-PCM water in PySCF, 3 runs (3 to 19 atoms): 18 to 146 s each on 8 vCPUs (AMD EPYC).", "relaxation of the likeliest forms by B3LYP-D4 in C-PCM water, in PySCF, 2 runs (19 to 24 atoms): 352 to 464 s each on 8 vCPUs (AMD EPYC).", "a search by a learned potential (OrbMol-v2, with a cheap continuum), with single points and forces by B3LYP-D4 in C-PCM water in PySCF, 2 runs (19 to 24 atoms): 122 to 352 s each on 8 vCPUs (AMD EPYC, Intel Xeon).", "relaxation of the likeliest forms by B3LYP-D4 in C-PCM water, in PySCF, 2 runs (3 to 5 atoms): 17 to 33 s each on 4 vCPUs (AMD EPYC).", "vibrations by B3LYP-D4 in C-PCM water, in PySCF, 2 runs (3 to 5 atoms): 5 to 11 s each on 4 vCPUs (AMD EPYC).", "def2-TZVPD single points in PySCF, in four functionals in SMD water, and in ωB97M-V also in C-PCM and a vacuum, 11 runs (3 to 21 atoms): 11 to 586 s each on 4 vCPUs (AMD EPYC).", "vibrations by B3LYP-D4 in C-PCM water, in PySCF, 2 runs (19 to 21 atoms): 204 to 379 s each on 16 vCPUs (AMD EPYC).", "a search of outer waters by a learned potential (OrbMol-v2, with a cheap continuum), 7 runs (41 to 57 atoms): 498 to 1,033 s each on 32 vCPUs (AMD EPYC, Intel Xeon).", "relaxation with outer waters by B3LYP-D4 in C-PCM water, in PySCF, 7 runs (41 to 57 atoms): 406 to 1,495 s each on 16 vCPUs (AMD EPYC, Intel Xeon).", "vibrations with outer waters by B3LYP-D4 in C-PCM water, in PySCF, 11 runs (41 to 57 atoms): 809 to 3,403 s each on 32 vCPUs (AMD EPYC, Intel Xeon).", "def2-TZVPD single points in PySCF, in three functionals in SMD water, 4 runs (55 to 57 atoms): 1,146 to 1,508 s each on 16 vCPUs (AMD EPYC, Intel Xeon).", "def2-TZVPD single points in PySCF, in three functionals in SMD water, 3 runs (41 atoms): 702 to 901 s each on 8 vCPUs (AMD EPYC, Intel Xeon)."]}